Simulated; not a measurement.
{"formula": "Ce2(C3H2O6)3·6H2O", "space_group": "R32", "property": "effective masses", "method": {"name": "r²SCAN+rVV10 without spin–orbit coupling or phonons, as the bare bands' conductivity masses, averaged over each edge's carriers at 300 K", "program": "The DFT code and BoltzTraP2 26.3.1"}, "notes": ["A carrier's mass is the harmonic mean over directions.", "The distance to the next band is the least at one k-point, among the states within 0.1 eV of the edge.", "The moments are held in their order, which a real crystal may have lost at 300 K. Another order, even of nearly the same energy, can halve or double a heavy mass.", "Values are capped at 50 mₑ. A heavier mass is only rough, and the interpolation's noise can make it far too light.", "Coordinates of k are in the reciprocal axes of the conventional cell.", "The remaining notes are on the crystal's structure and ground state.", "r²SCAN leaves the 4f electron of trivalent Ce at the Fermi level, which can make an insulator a metal. A partly filled 4f shell has several states in r²SCAN, and a calculation can end in one that is up to 0.1 eV per atom above the lowest.", "r²SCAN+rVV10 can choose the wrong magnetic order, or give one to a crystal that really has none."], "caution": "Some of these results are doubtful; see the notes after them.", "structure": {"cell": {"a": 9.699, "c": 20.828}, "sites": [["Ce", "6c", 0, 0, 0.2284], ["H", "18f", 0.0243, 0.8326, 0.6466], ["H", "18f", 0.0922, 0.8434, 0.8749], ["H", "18f", 0.0712, 0.5715, 0.785], ["C", "9d", 0.4625, 0, 0], ["C", "18f", 0.0198, 0.3082, 0.3923], ["O", "18f", 0.0084, 0.8267, 0.1451], ["O", "18f", 0.0356, 0.2744, 0.7606], ["O", "18f", 0.0568, 0.492, 0.2674], ["O", "18f", 0.058, 0.8577, 0.3187]], "relaxed_in": "r²SCAN+rVV10", "starting_structure": "a measured one from the Crystallography Open Database"}, "values": {"electron_mass_mₑ": "over 50", "electron_masses_by_direction_mₑ": {"in the ab plane": "over 50", "along c": "over 50"}, "electron_mass_within_layers_mₑ": "over 50", "electron_density_of_states_mass_mₑ": 29, "effective_density_of_conduction_states_at_300_K_per_cm3": 3.9e+21, "conduction_bottom_at": "Γ", "distance_to_the_next_conduction_band_of_its_spin_eV": 0.03, "hole_mass_mₑ": "over 50", "hole_masses_by_direction_mₑ": {"in the ab plane": "over 50", "along c": "over 50"}, "hole_mass_within_layers_mₑ": "over 50", "hole_density_of_states_mass_mₑ": 26, "effective_density_of_valence_states_at_300_K_per_cm3": 3.4e+21, "valence_top_at": "Γ", "distance_to_the_next_valence_band_of_its_spin_eV": 2.89}, "ground_state": {"method": "r²SCAN+rVV10", "program": "dft", "energy_above_hull_meV_per_atom": 72, "magnetic_order": "antiferromagnetic", "kind_of_order_is_decided_in_this_method": false}, "notes_on_the_results": {"notes": ["Electrons, whose edge lies at Γ: 1500 mₑ in the ab plane and 510 along c, with a harmonic mean of 920. Within the layers the harmonic mean is 1600. Their density-of-states mass, with all bands and valleys, is 28.7 mₑ. At the edge's own wavevector, the next band of its spin lies 0.05 eV higher. Among the states within 0.1 eV of the edge, that vertical distance falls to about 0.03 eV.", "Holes, whose edge lies at Γ: 92000 mₑ in the ab plane and over 100000 along c, with a harmonic mean of over 100000. Within the layers the harmonic mean is 91000. Their density-of-states mass, with all bands and valleys, is 26.4 mₑ. At the edge's own wavevector, the next band of its spin lies 3.08 eV lower. Among the states within 0.1 eV of the edge, that vertical distance falls to about 2.89 eV.", "HSE06 puts the conduction bottom at zone-boundary point k = (0.5, 0, 0.5), so the electrons' masses may differ from these.", "HSE06 puts the valence top at zone-boundary point k = (0.5, 0, 0.5), so the holes' masses may differ from these.", "The gap of these bands, 1.11 eV, is well under HSE06's, 4.00, so their edges may be other states than the real ones, or have other shapes.", "The conduction band may be cerium's 4f, which r²SCAN misplaces.", "The remaining notes are on the crystal's structure and ground state.", "The magnetic order is undecided, since the states that were compared may fill their orbitals differently.", "Beside the open 4f shell of trivalent Ce, the gap in r²SCAN+rVV10 usually opens at the 4f levels, and one of this size was typically a third of HSE06's in our tests."], "on_the_method": {"known_error": "We have no test on magnets or on bands as narrow as its electrons' and holes', whose masses depend strongly on the functional, and whose real carriers often hop as small polarons."}}, "run_times": {"this_property": ["r²SCAN+rVV10 single point with band energies, 4 runs (53 atoms, 80 k-points, spin-polarised): from 4.1 min (bands at 28 k-points) to 23 min (bands at 320 k-points) on 16 vCPUs (AMD EPYC), summing to 53 min.", "BoltzTraP2, band interpolation and Boltzmann transport (53 atoms, 8 bands, 18 irreducible k-points): 4 s on 4 vCPUs (AMD EPYC).", "Together these used 14 vCPU-hours."]}}